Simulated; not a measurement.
{"formula": "C8H16Cl2CuHg2N8", "space_group": "P-1", "property": "Bader charges", "method": {"name": "r²SCAN+rVV10, with Bader's analysis of the density", "program": "our DFT code", "known_error": "In our tests on over 100 crystals, our DFT code's and VASP's mean charges of an element differed by 0.01 e in the median, and by about 0.3 e at most, in perchlorates, where our DFT code's match a calculation with all the electrons."}, "notes": ["Sites are numbered by element in the order of the structure's list, and are given only where an element's atoms differ by 0.05 e or more.", "A Bader charge is not an oxidation state: in a salt it's usually smaller, and in an alloy it also counts how the atoms share the space.", "Our own script averages the atoms' charges, and gives any maximum of the density on a bond between two like atoms of a non-metal or metalloid to those atoms.", "The values leave out spin–orbit coupling.", "The remaining notes are on the crystal's structure and ground state.", "Without a U, the gap in r²SCAN+rVV10 of a compound with moments on an open d shell can be several times too narrow.", "r²SCAN+rVV10 can choose the wrong magnetic order, or give one to a crystal that really has none."], "caution": "The crystal's structure or ground state is in some doubt; see the notes after the results.", "values": {"mean_charges_e": {"Cu": 1.06, "Hg": 0.84, "C": 0.6, "N": -1.24, "H": 0.24, "Cl": -0.68}, "charges_of_unlike_sites_e": {"C1": 0.33, "C2": 0.33, "C3": 0.86, "C4": 0.86, "N1": -1.14, "N2": -1.11, "N3": -1.37, "N4": -1.37, "H1": 0.07, "H2": 0.04, "H3": 0.44, "H4": 0.03, "H5": 0.43, "H6": 0.42, "H7": 0.05, "H8": 0.43}, "mean_basin_volumes_Å3": {"Cu": 10.7, "Hg": 24.9, "C": 10.4, "N": 16.8, "H": 4.9, "Cl": 32.9}}, "structure": {"cell": {"a": 6.135, "b": 7.853, "c": 9.955, "alpha": 71.36, "beta": 86.17, "gamma": 71.36}, "sites": [["Cu", "1a", 0, 0, 0], ["Hg", "2i", 0.3252, 0.2868, 0.5362], ["C", "2i", 0.0828, 0.8414, 0.7781], ["C", "2i", 0.1764, 0.6754, 0.9097], ["C", "2i", 0.3136, 0.2213, 0.7519], ["C", "2i", 0.3451, 0.2918, 0.3294], ["N", "2i", 0.1067, 0.0192, 0.1773], ["N", "2i", 0.2445, 0.749, 0.0142], ["N", "2i", 0.2963, 0.1852, 0.8737], ["N", "2i", 0.3505, 0.3023, 0.2105], ["H", "2i", 0.0274, 0.7977, 0.6963], ["H", "2i", 0.0394, 0.6166, 0.9549], ["H", "2i", 0.1578, 0.8945, 0.2589], ["H", "2i", 0.2144, 0.9077, 0.7343], ["H", "2i", 0.2439, 0.0687, 0.153], ["H", "2i", 0.2645, 0.6523, 0.1128], ["H", "2i", 0.3188, 0.5645, 0.8869], ["H", "2i", 0.3995, 0.7712, -0.0101], ["Cl", "2i", 0.191, 0.6756, 0.4713]], "relaxed_in": "r²SCAN+rVV10", "starting_structure": "a measured one from the Crystallography Open Database"}, "ground_state": {"method": "r²SCAN+rVV10", "program": "our DFT code", "energy_above_hull_meV_per_atom": 236, "magnetic_order": "ferromagnetic", "kind_of_order_is_decided_in_this_method": false}, "notes_on_the_results": {"notes": ["The remaining notes are on the crystal's structure and ground state.", "Its volume ends 6% smaller than in the measured structure from which it began. The calculation leaves out thermal and zero-point expansion.", "The magnetic order is undecided, since the lowest states are too close to rank with confidence.", "The gap depends on the order: in r²SCAN+rVV10 and on the same k-points, another state, with opposed spins and no net moment, has a gap that is 0.06 eV wider."]}, "run_times": {"this_property": ["Our DFT code, r²SCAN+rVV10 single point with Bader charges (37 atoms, 120 k-points, spin-polarised): 70 s on 16 vCPUs (AMD EPYC)."]}}